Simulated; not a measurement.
{"fragment": "SiFI", "formula": "SiFI", "face": "tetragonal WSi₂(112)", "about": "Part of a network of reactions for the thermal atomic layer deposition of WSi2 on itself. The slab was cut from the crystal at rev-vdW-DF2's lattice (a = 3.226, c = 7.858 Å), and is 8.4 Å thick, with its lowest 57% of atoms held and Si outermost. In rev-vdW-DF2 it had the lowest surface energy of 19 endings of 9 low-index faces that aren't polar, each in its smallest cell, at chemical potentials midway between those of the film's equilibria with its two neighbouring solids. In rev-vdW-DF2's tests of this slab with Cl, CO and an adatom, a finer k-mesh than the energies' moved an energy of adsorption by up to 0.005 eV (0.3%), a wider cell (where the site was the same) by 0.04 eV (2.4%), and more held layers by 0.09 eV (5.5%), where the percentages are of those energies' mean size. Its outer atoms shift off their symmetric places, in patterns that lie within 0.02 eV a cell of one another. The film is taken to be this form of the crystal, though it may grow in another, or be amorphous.", "method": "Plane-wave PAW DFT. rev-vdW-DF2 made the structures and vibrations, from starts that learned potentials proposed, and r²SCAN+rVV10, optB88-vdW and RPBE are single points on those structures. optB88-vdW is close kin to rev-vdW-DF2, so their agreement shows little, and RPBE has no dispersion, so it binds large fragments too weakly. A star marks what is adsorbed. Each fragment is alone in its cell on a clean face, where a film that grows is crowded and rough. Energies are electronic, with no zero-point energy unless they say so. The slab is W24Si60, with its lowest 48 atoms held, in a cell of 1.24 nm² by 25 Å, with a dipole correction. Its k-mesh is 2×2 shifted for structures and 3×3 for energies, which are extrapolated from a Gaussian smearing of 0.2 eV. Each energy had a search for lower electronic states. rev-vdW-DF2's also tested for a magnet, and the other methods have spin only where it found one. Free molecules and solids were relaxed in rev-vdW-DF2 too, in cells and meshes of their own, and each method has one cutoff for them and the slab. Atoms count as bonded within 1.22 times the sum of their covalent radii plus 0.1 Å, and hollows of different stacking aren't told apart. Wavenumbers are with the slab held still, so by the reduced mass the stretch of a bond to one of its atoms is too low, by up to about half where that atom is much the lighter.", "search": "The learned potential PET-MAD relaxed 112 starts, which were made by docking it at random sites. It then tried 64 changes to the lowest. Another learned potential relaxed 144 more starts. DFT relaxed 5 of the proposed structures.", "known_errors": ["Against 9 binding energies of H, O and small molecules on Ru, Rh and Ir, derived from measurements, the mean absolute error was 0.33 eV (29% of the mean size) in rev-vdW-DF2, 0.49 (43%) in r²SCAN+rVV10, 0.33 (29%) in optB88-vdW and 0.29 (25%) in RPBE. In rev-vdW-DF2, all of them were too strong. RPBE's error is mostly that of NH₃ and two alkanes, which it binds too weakly or not at all. In rev-vdW-DF2, 7 differences between them of over 0.2 eV (0.61 on average) were 25% off, and 100% had the right sign. So rev-vdW-DF2 missed our pass mark (0.2 eV and 25%, with differences under 50% off and 85% right in sign). Trends between faces are barely tested. No measured case had a halogen, a precursor or a large ligand, or was on Mo or a compound.", "A random 75 early fragments were searched again, about three times as hard and from another seed. In rev-vdW-DF2 that found a state over 0.1 eV lower (3% of a mean formation energy) in 6 of them, by at most 0.8 eV. The larger ones among them had had about 50 to 65 starts on PET-MAD, where later ones have 112."], "first_starts_that_became_something_else_on_PET-MAD": {"SiF* + I*": 23, "SiI* + F*": 9, "F* + I* + Si*": 2}, "formation_energy_eV": {"reaction": "HF(g) + SiH4(g) + HI(g) → SiFI* + 3 H2(g)", "rev-vdW-DF2": -2.71, "r²SCAN+rVV10": -2.88, "optB88-vdW": -2.75, "RPBE": -1.9, "range": "0.98 eV, 38% of their mean size (0.17 eV without RPBE)", "signs": "agree"}, "in_rev-vdW-DF2": {"bonded": "Si to 1 Si and 1 W", "bonds_to_the_slab_Å": {"Si2–Si(s)": [2.28], "Si2–W(s)": [2.52]}, "own_bonds_Å": {"F1–Si2": 1.62, "Si2–I3": 2.5}, "bader_charge_e": -0.06, "bader_charges_e": {"F1": -0.87, "Si2": 1.27, "I3": -0.46}, "work_function_eV": {"clean": 4.63, "with_it": 4.88}, "d_band_centre_of_the_bonded_atoms_when_clean_eV": -0.31, "largest_move_of_a_slab_atom_Å": 0.29, "wavenumbers_cm-1": "20 34 73 118 178 206 282 400 805", "poses_and_their_eV_above_it_on_the_structures_mesh": [["Si to 1 Si and 1 W", 0.0], ["Si to 1 Si and 1 W", 0.02], ["Si to 2 Si", 0.16], ["Si to 2 Si", 0.17]], "structure_Å": "F1 0.00 0.00 2.22; Si2 0.91 -1.00 1.31; I3 2.66 -1.78 2.91; W(s) 1.33 -0.65 -1.15; Si(s) -0.20 -2.61 0.15"}, "run_times": ["a search for a fragment's poses with the learned potential PET-MAD (87 atoms): 387 s on 16 vCPUs (AMD EPYC).", "relaxations with a learned potential, and not DFT (87 atoms): 13 s on one shared H100.", "rev-vdW-DF2 relaxation of a slab, 6 runs (84 to 87 atoms): 26 to 273 s each on 16 vCPUs (AMD EPYC, Intel Xeon).", "rev-vdW-DF2 single point on a slab, with a search for lower electronic states, 3 runs (84 to 87 atoms): 16 to 645 s each on 16 vCPUs (AMD EPYC, Intel Xeon).", "r²SCAN+rVV10 single point on a slab, with a search for lower electronic states, 2 runs (84 to 87 atoms): 82 to 102 s each on 16 vCPUs (AMD EPYC).", "optB88-vdW single point on a slab, with a search for lower electronic states, 2 runs (84 to 87 atoms): 29 to 45 s each on 16 vCPUs (AMD EPYC, Intel Xeon).", "RPBE single point on a slab, with a search for lower electronic states, 2 runs (84 to 87 atoms): 19 to 69 s each on 16 vCPUs (AMD EPYC, Intel Xeon).", "rev-vdW-DF2 force constants of an adsorbate by finite differences in the DFT code (87 atoms): 222 s on 16 vCPUs (Intel Xeon)."]}